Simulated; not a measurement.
{"formula": "Rb3Se2S", "space_group": "P-62m", "property": "lattice thermal conductivity", "of": {"temperature_K": 300}, "method": {"name": "the phonons' Boltzmann equation with three-phonon, four-phonon and isotope scattering, and wave-like tunnelling between branches, on forces from r²SCAN+rVV10", "program": "The DFT code, phono3py 4.13 and FourPhonon 1.3, with our own scripts for the force constants", "known_error": "In our tests near 300 K, some in PBEsol, crystals that were too anharmonic for this method or had imaginary modes came out at 0.3 to 4 times the measured value."}, "notes": ["Se and S are ordered here on sites with like surroundings, over which a real sample may mix them at random. The conductivity is the ordered model's. Scattering by disorder is left out, so the disordered alloy's may be several times lower, above all where it mixes unlike masses.", "An element's sites are numbered in the order in which the structure lists them.", "Wavevectors q are in the reciprocal axes of the conventional cell.", "The remaining notes are on the crystal's structure and ground state.", "The gap in r²SCAN+rVV10 is typically 20 to 30% too narrow, by our tests."], "caution": "Some of these results are doubtful; see the notes after them.", "structure": {"cell": {"a": 9.096, "c": 6.134}, "sites": [["Rb", "3f", 0.2992, 0, 0], ["Rb", "3g", 0.6527, 0, 0.5], ["Se", "4h", "1/3", "2/3", 0.1968], ["S", "2e", 0, 0, 0.3267]], "relaxed_in": "r²SCAN+rVV10", "starting_structure": "a calculated one from the Open Quantum Materials Database"}, "values": {"conductivity_W_per_m_K": null}, "ground_state": {"method": "r²SCAN+rVV10", "program": "dft", "energy_above_hull_meV_per_atom": 8, "magnetic_order": "none"}, "notes_on_the_results": {"notes": ["The conductivity isn't settled, since in displacements as large as thermal motion's at 300 K the cubic forces are 30.7% of the harmonic ones, and we trust force constants of the lattice at rest only up to 30%. Its phonons' widths are on average 5.7% of their frequencies. The fitted force constants give no imaginary phonon.", "The solution itself came to 0.87 W/(m K), as a mean over directions. That and the figures below may be far off, and count as no values. In our tests, crystals that were too anharmonic mostly came out at 0.4 to 0.9 times their measured conductivities, but CuI at 4 times. The force constants were fitted to the forces in 90 randomly displaced supercells, with Born charges found by perturbation theory with r²SCAN.", "By direction, the solution came to 0.91 W/(m K) in the plane of a and b, and 0.80 along c.", "The heat capacity is 1.10 MJ/(m³ K). In displacements as large as classical thermal motion's, the cubic forces are 31% of the harmonic ones. The strongest bonds set that figure, which says little of a loosely held atom. Over all the modes, most of which carry little heat, the phonons' widths are on average 5.7% of their frequencies, and would be 3.4% without four-phonon scattering. Four-phonon collisions make 13% of the scattering of those that carry the heat.", "Half of the heat is carried by phonons below 29 cm⁻¹, and nine tenths below 69, in a spectrum that reaches 475 and whose widest gap runs from 264 to 473. Half is carried by free paths of over 12 nm, in modes that hold 1.6% of the heat capacity. Half is carried by phonons that are faster than 1.4 km/s, and half by those that live longer than 7.7 ps. These medians follow whichever modes still carry the heat, so more scattering can raise them.", "By frequency, in steps of 10 cm⁻¹ from zero, the shares of the heat are 11, 21, 22, 18, 11, 5, 4, 3 and 2%, with 5% above 90. By branch, counted from the lowest at each wavevector, the first 6 carry 29, 16, 27, 3, 3 and 3%, and the other 30 together 20%.", "These are the 8 modes with the largest shares of the heat on this mesh of 891 wavevectors, each with its number of equivalent wavevectors, its frequency, speed and lifetime, and their joint share: branch 3 at q = (1/9, 0, 0), ×6, 14 cm⁻¹, 2.9 km/s, 52 ps, 6.6%; branch 1 at q = (1/9, 0, 0), ×6, 7 cm⁻¹, 1.4 km/s, 160 ps, 4.9%; branch 1 at q = (1/9, 0, 1/11), ×12, 9 cm⁻¹, 1.3 km/s, 73 ps, 3.5%; branch 3 at q = (1/9, 0, 1/11), ×12, 20 cm⁻¹, 2.9 km/s, 10 ps, 2.5%; branch 3 at q = (1/9, 1/9, 0), ×6, 24 cm⁻¹, 2.9 km/s, 18 ps, 1.8%; branch 2 at q = (1/9, 0, 1/11), ×12, 11 cm⁻¹, 1.7 km/s, 22 ps, 1.7%; branch 3 at q = (0, 0, 1/11), ×2, 12 cm⁻¹, 2.5 km/s, 46 ps, 1.7%; branch 2 at q = (1/9, 0, 0), ×6, 9 cm⁻¹, 1.8 km/s, 31 ps, 1.5%. The modes nearest Γ also stand for the longer waves that the mesh misses, so their shares, and those of the lowest frequencies, depend on the mesh.", "It would be 14% higher without four-phonon scattering, the same with one isotope of each element, and the same by relaxation times. Tunnelling between modes gives 16% of it, or 0.14 W/(m K), which is left out of the shares of the heat above. Our own correction for the longest sound waves, which phono3py's mesh samples poorly, gives 9% of the conductivity. In grains of 100 nm, whose walls scatter every phonon, it is 0.71 W/(m K), or 82% as much. That includes 0.14 W/(m K) of tunnelling, which was calculated again with the walls' scattering added to the modes' widths. Of the heat in those grains, tunnelling aside, half is carried below 33 cm⁻¹ and nine tenths below 74, and the lowest three branches carry 65%. With tunnelling, the conductivity within such a grain is 0.72 W/(m K) along a, 0.72 along b and 0.69 along c. Tunnelling isn't calculated again for the mean values without four-phonon scattering and with one isotope of each element, but is held at 0.14 W/(m K).", "By the fitted force constants, the lowest optical mode at Γ is 47 cm⁻¹, with 61% of its kinetic energy on Rb (53% on Rb1) and 39% on Se; and the lowest mode of the waves that double the cell, at M, is 30 cm⁻¹, moving the atoms mostly perpendicular to c, with 50% of its kinetic energy on Rb (27% on Rb1 and 23% on Rb2) and 49% on Se. Under 40 cm⁻¹ the fit can be off by tens of cm⁻¹, and can hide a weak instability. A mode can be low because its atoms are heavy, so these shares needn't show which atom is held most loosely.", "At 300 K its phonons are strongly damped. Heat then also shifts their frequencies, which is left out, and can change the value by a third or more.", "A separate calculation of its harmonic spectrum, by frozen waves, found no imaginary mode at its own wavevectors."]}, "run_times": {"this_property": ["Drawing of randomly displaced supercells: 1 s on 4 vCPUs (Intel Xeon).", "r²SCAN+rVV10 single point, 94 runs: from 6 s (36 atoms, 2×2×2 k-mesh) to 67 s (60 atoms, 4 k-points) on 16 vCPUs, summing to 35 min.", "r²SCAN DFPT permittivity and Born charges with their ground state (12 atoms, 80 k-points, further k-points of its own for the field's response): 30 s on 16 vCPUs (Intel Xeon).", "phono3py and FourPhonon, phonon Boltzmann transport with three-phonon scattering and randomly sampled four-phonon processes, after a fit of force constants to given forces (12 atoms, 891 three-phonon q-points): 2.7 min on 16 vCPUs (AMD EPYC).", "Together these used 10 vCPU-hours."]}}